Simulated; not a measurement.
{"property": "capture of carriers at a defect's level", "host": "4H-SiC", "formula": "SiC", "space_group": "P6_3mc", "defect": "Al on a site of Si next to an interstitial C", "symbol": "Al_Si–C_i", "level": "(+1/0)", "lies_on": "the hexagonal site of Si", "method": "Every value is calculated by DFT, and not measured, in our plane-wave PAW DFT code. Each is under its method's name: the screened hybrid HSE06; DD-r²SCAN, which is r²SCAN with a share of 1/ε∞ = 0.151 of unscreened exact exchange; the middle-range hybrid HISS; or plain r²SCAN, whose gap is too narrow. The cell has 160 sites, on r²SCAN's lattice, with a shifted 2×2×2 k-mesh and smooth cutoffs centred on 390 eV (HSE06, DD-r²SCAN, HISS and r²SCAN). Each charge's start came from a search of many sites, shapes and spins in r²SCAN and HSE06, on an earlier build. HSE06 relaxed those starts. To find two states that a downhill path joins, one charge's structure is then given the other charge and relaxed. Each method relaxed both states at those spins, and followed each along the line through the minima, with closed shells kept unpolarised. Lower electronic states were searched for at both minima's structures, and not at the other points. The points take a looser SCF tolerance than the default, which moved a test's energy by under 0.2 meV. Where the carrier leaves its orbital on the defect, the difference of the two curves is extended as a straight line. Levels have Kumagai and Oba's correction (Phys. Rev. B 89, 195205), and count from that method's own band edges. The ions beyond the cell are added, as a second vibration that a point charge displaces, to the relaxation energies, Huang–Rhys factors, light, barriers and cross-sections. Cross-sections follow Alkauskas, Yan and Van de Walle (Phys. Rev. B 90, 075202), on each method's anharmonic curves. All take HSE06's electron–phonon coupling with the bands within 26 meV of the edge, uncorrected for the cell's charge, and a point charge's Sommerfeld factor at HSE06's harmonic mean mass. That analysis is by our own code. There is no spin–orbit coupling, dispersion term, vibrational entropy or narrowing of the gap by vibrations.", "lab_check": {"result": "This kind missed most of the marks that were set before it was compared with measurements. Only its levels passed. The figures are HSE06's, mostly for Si, Ge and GaN, and no gate oxide or silicon nitride was checked.", "levels": "Passed in HSE06 and DD-r²SCAN, and missed in the other two. 55 of 57 were found, and missed by 0.13 eV on average (10% of the gap), and by up to 0.67. DD-r²SCAN's missed by 0.13, HISS's by 0.18 and r²SCAN's by 0.28. Differences within a host missed by 0.14 eV, which is 90% of their mean size, though those over 0.2 eV had the right sign in 93% of pairs. The only three in oxides (Ga₂O₃ and ZnO) were all about 0.4 eV too shallow (34 to 71% of their depth). HSE06's gaps of GaN and AlN are 8% too narrow, and the other hybrids' 5 to 16% too wide. Oxides' gaps may be further off.", "relaxation_energies": "Missed. 20 were too large by 0.17 eV on average (53% of the measured mean), as an offset and not a factor, and the other hybrids' were larger still. In GaN about 0.07 eV of that comes from how the measured ones are defined. Changes within a host were good to 28%, and those over 0.1 eV had the right sign in 96% of pairs. Ten phonon energies were 37% too low, largely as they leave out the ions beyond the cell.", "light": "Missed. All 16 energies were too low, by 0.45 eV on average (17%; DD-r²SCAN's missed by 12% and HISS's by 11%) and by up to 1.3 in ZnO, though changes over 0.2 eV within a host all had the right sign. Ten widths in GaN were within 11% on average, but their order was unreliable.", "cross_sections": "Missed badly. 30 of 44 got a value. The 16 that release under three times their relaxation energy were off by a median factor of 10, and by up to 10⁵. The other 14 were off by a median factor of about 6,000, and by up to 10¹⁰ or more, nearly all too low, as were all 7 at attractive centres.", "barriers": "Missed. The cross-sections' own had a value for only 11, which missed by 0.02 eV on average, or as much as their size. Of the 16 classical barriers on the curves, 8 were under 0.1 eV, and the rest were 0.12 to 2.3 eV. So a high barrier or a small cross-section here doesn't show that the real capture is slow."}, "known_error": "A random sample, of 69 levels of 25 defects, was repeated in HSE06 in a cell about twice as large, at one k-point. In gaps over 2 eV the levels moved by 0.3% of the gap on average, the relaxation energies by 1.5% of their mean and the barriers by 5% of theirs. In narrower gaps those were 1.3%, 7% and 27%, the last mostly in a few cases. Cross-sections typically moved under twofold, but at worst by over 10⁵ (in Ge). By the later, fuller set of those repeats, about one in nine distances between the minima, and one in seven Huang–Rhys factors, moved by 10% or more. Searching 26 crossings in all coordinates changed their barriers by about 20% of their mean, and lowered 5 by over 0.1 eV. In a small cell, VASP's HSE06 repeated 172 sums of the two relaxation energies to 0.3% of their mean in the wider gaps, and to 0.5% in the narrower. In one more it ended in another electronic state, and was 55% higher. A barrier that rests on an extended curve is rough. Searching 61 defects again, with three times the random moves, found a lower state at 7 of their 183 stable charges (4%).", "definitions": "Q is the mass-weighted distance along the straight line from the higher charge's minimum (x = 0) to the lower's (x = 1). A charge's relaxation energy is its energy at the other's structure above its own minimum. Its phonon energy is from the cell's curvature along Q about that minimum, and its Huang–Rhys factor counts the phonons in its relaxation. A barrier on the curves is the least classical energy at which the two states meet, with the carrier at its band's edge. Tunnelling or a crossing off the line can make a real activation energy far lower, and a repulsive centre's field adds to it. Marcus's is (released − λ)²/4λ, for the mean relaxation energy λ, where the two are within twofold. A capture is inverted if it releases more than the final charge's relaxation energy. Light's energies are vertical ones, between the level and that band's edge. They're given where they lie in the gap and both charges keep the carrier on the defect, and don't show that it glows. A width is at half height, for a Gaussian. It takes one vibration along the line for all those in the cell, and so is narrower than they would give wherever soft and stiff ones both take part. A cross-section is for direct capture by many phonons alone, into one final structure, and is the coefficient over √(3kT/m), with the density-of-states mass. It leaves out capture through excited or hydrogen-like states, other vibrations, Auger capture and light, so a real one can be far larger. The carrier is taken to be in its band, though many oxides trap holes by themselves. A host's atom between the sites, with an empty site beside it, has sometimes just swung aside by about 1 Å, with its bonds whole. A small v is a vacancy.", "notes_with_values_in_HSE06_unless_they_name_another_method": ["Some of these results are doubtful; see the notes after them."], "band_gap_eV": {"HSE06": 3.14, "DD-r²SCAN": 3.5, "HISS": 3.68, "r²SCAN": 2.61}, "level_above_valence_band_eV": {"HSE06": 1.73, "DD-r²SCAN": 1.8, "HISS": 1.92, "r²SCAN": 1.36}, "distance_between_the_minima_u½Å": {"HSE06": 1.08, "DD-r²SCAN": 0.92, "HISS": 0.99, "r²SCAN": 0.87}, "longest_move_of_an_atom_Å": {"HSE06": 0.19, "DD-r²SCAN": 0.12, "HISS": 0.14, "r²SCAN": 0.1}, "part_of_each_relaxation_energy_from_ions_beyond_the_cell_eV": 0.09, "states": [{"charge": 1, "net_spin_μB": 0, "structure_in_HSE06": "One Al lies on a 4-fold site of Si, with 5 C at 1.93 to 2.45 Å. One C lies 0.67 Å from a 4-fold site of C, with 1 C at 1.24 Å, 1 Si at 1.81 Å and 1 Al at 2.07 Å. Those two atoms are 2.07 Å apart. Of the host's other atoms, these have drawn apart: Si–C from 1.89 to 2.78 Å.", "relaxation_energy_eV": {"HSE06": 0.54, "DD-r²SCAN": 0.49, "HISS": 0.57, "r²SCAN": 0.44}, "phonon_energy_meV": {"HSE06": 54, "DD-r²SCAN": 62, "HISS": 62, "r²SCAN": 61}, "Huang_Rhys_factor": {"HSE06": 9.0, "DD-r²SCAN": 7.2, "HISS": 8.5, "r²SCAN": 6.4}}, {"charge": 0, "net_spin_μB": 1, "structure_in_HSE06": "One Al lies on a 4-fold site of Si, with 5 C at 1.94 to 2.37 Å. One C lies 0.68 Å from a 4-fold site of C, with 1 C at 1.29 Å, 1 Si at 1.75 Å and 1 Al at 2.04 Å. Those two atoms are 2.04 Å apart. Of the host's other atoms, these have drawn apart: Si–C from 1.89 to 2.80 Å.", "relaxation_energy_eV": {"HSE06": 0.46, "DD-r²SCAN": 0.46, "HISS": 0.53, "r²SCAN": 0.4}, "phonon_energy_meV": {"HSE06": 58, "DD-r²SCAN": 64, "HISS": 65, "r²SCAN": 62}, "Huang_Rhys_factor": {"HSE06": 7.2, "DD-r²SCAN": 6.5, "HISS": 7.4, "r²SCAN": 5.8}}], "electron_capture": {"reaction": "Al_Si–C_i(+1) + e⁻ → Al_Si–C_i(0)", "centre": "attractive", "energy_released_eV": {"HSE06": 1.41, "DD-r²SCAN": 1.7, "HISS": 1.76, "r²SCAN": 1.24}, "barrier_rests_on_an_extended_curve_in": "DD-r²SCAN and HISS", "Marcus's_barrier_eV": {"HSE06": 0.41, "DD-r²SCAN": 0.78, "HISS": 0.67, "r²SCAN": 0.4}, "emitted_light_eV": {"HSE06": 0.94, "DD-r²SCAN": 1.24, "HISS": 1.23, "r²SCAN": 0.84}, "its_width_at_0_K_eV": {"HSE06": 0.37, "DD-r²SCAN": 0.41, "HISS": 0.43, "r²SCAN": 0.38}, "absorbed_light_that_frees_the_carrier_eV": {"HSE06": 1.94, "DD-r²SCAN": 2.19, "HISS": 2.33, "r²SCAN": 1.68}, "doubts_on_the_cross_section": "In HSE06 the capture releases over three times its relaxation energy, where one vibration gives far too little, and other routes usually take over. An attractive centre often captures much faster through its hydrogen-like states.", "direct_multiphonon_cross_section_at_300_K_cm²": {"HSE06": 2e-18, "DD-r²SCAN": 5.3e-20, "HISS": 1.1e-19, "r²SCAN": 1.6e-17}, "its_range_among_the_hybrids_in_decades": 1.6, "in_HSE06": {"coupling_eV_per_u½Å": 0.046, "coupling_taken_at": "Al_Si–C_i(0)", "Sommerfeld_factor_at_300_K": 9.5, "coefficient_at_300_K_cm³_per_s": 4e-11, "cross_section_cm²": {"150 K": 2.7e-18, "450 K": 2.5e-18}, "its_activation_energy_near_300_K_eV": 0.0}}, "hole_capture": {"reaction": "Al_Si–C_i(0) + h⁺ → Al_Si–C_i(+1)", "centre": "neutral", "energy_released_eV": {"HSE06": 1.73, "DD-r²SCAN": 1.8, "HISS": 1.92, "r²SCAN": 1.36}, "Marcus's_barrier_eV": {"HSE06": 0.76, "DD-r²SCAN": 0.92, "HISS": 0.86, "r²SCAN": 0.53}, "emitted_light_eV": {"HSE06": 1.2, "DD-r²SCAN": 1.31, "HISS": 1.35, "r²SCAN": 0.93}, "its_width_at_0_K_eV": {"HSE06": 0.45, "DD-r²SCAN": 0.45, "HISS": 0.48, "r²SCAN": 0.42}, "absorbed_light_that_frees_the_carrier_eV": {"HSE06": 2.2, "DD-r²SCAN": 2.26, "HISS": 2.45, "r²SCAN": 1.77}, "doubts_on_the_cross_section": "In HSE06 the capture releases over three times its relaxation energy, where one vibration gives far too little, and other routes usually take over.", "direct_multiphonon_cross_section_at_300_K_cm²": {"HSE06": 7e-20, "DD-r²SCAN": 8.8e-21, "HISS": 1.5e-20, "r²SCAN": 1e-18}, "its_range_among_the_hybrids_in_decades": 0.9, "in_HSE06": {"coupling_eV_per_u½Å": 0.023, "coupling_taken_at": "Al_Si–C_i(+1)", "Sommerfeld_factor_at_300_K": 1.0, "coefficient_at_300_K_cm³_per_s": 6.4e-13, "cross_section_cm²": {"150 K": 4.9e-20, "450 K": 1.6e-19}, "its_activation_energy_near_300_K_eV": 0.04}}, "agreement_between_methods": {"the_level_lies": {"in the gap's upper half": "HSE06, DD-r²SCAN, HISS and r²SCAN"}, "the_lower_barrier_on_the_curves_is": {"the hole's": "HSE06, DD-r²SCAN, HISS and r²SCAN"}, "the_electron's_capture_is": {"inverted": "HSE06, DD-r²SCAN, HISS and r²SCAN"}, "the_hole's_capture_is": {"inverted": "HSE06, DD-r²SCAN, HISS and r²SCAN"}, "range_of_λ_among_the_hybrids_as_percent_of_its_mean": 14}, "atoms_in_HSE06": {"orbital_that_takes_the_carrier": "By Löwdin's projections at x = 0.5 and one k-point, which can make like atoms differ, it has 55% on C1 (mostly p), 10% on C2 (mostly p) and 6% on Si3 (mostly p), and 4% on the half of the atoms that is furthest from the defect.", "bonds_and_near_distances_that_change_most_Å_from_+1_to_0": ["C2–Al1 2.453 → 2.372", "Si3–C2 1.883 → 1.816", "Si1–C1 1.814 → 1.753", "Si2–C2 1.883 → 1.838", "C1–C2 1.243 → 1.285", "Si4–C6 1.876 → 1.845"], "columns": "atom | place at x = 0, in Å from the defect's middle | move to x = 1, in Å | moments at x = 0 and 1, in μB | Bader charges likewise", "nearest_atoms": ["Al1 | 0.71 0.41 0.62 | -0.06 -0.06 -0.04 | 0.00 0.02 | 2.37 2.37", "C2 | -1.40 -0.81 0.33 | -0.03 0.03 0.05 | 0.00 0.11 | -1.06 -1.39", "Si1 | -0.99 -0.57 -2.41 | 0.02 0.01 0.04 | 0.00 0.06 | 2.91 2.92", "C3 | 2.12 -0.67 -0.13 | 0.01 0.00 0.00 | 0.00 0.02 | -2.88 -2.88", "C4 | 0.48 2.17 -0.13 | 0.00 -0.02 0.00 | 0.00 0.00 | -2.88 -2.90", "C5 | 0.46 0.26 2.54 | -0.01 -0.01 -0.01 | 0.00 0.00 | -2.89 -2.89", "Si2 | -1.09 -2.63 0.69 | 0.00 0.07 0.02 | 0.00 0.05 | 2.87 2.88", "Si3 | -2.82 0.37 0.69 | 0.01 -0.02 0.01 | 0.00 0.06 | 2.87 2.87", "C6 | 0.55 -1.53 -2.70 | 0.01 0.00 -0.05 | 0.00 0.02 | -2.84 -2.86", "Si4 | 0.52 -1.53 -4.57 | 0.01 0.00 -0.02 | 0.00 0.01 | 2.87 2.88"]}, "curves_in_HSE06": {"columns": "x | Q in u½Å | the cell's energy in eV above its own minimum, of Al_Si–C_i(+1) | of Al_Si–C_i(0). Brackets mark a point that the curve leaves out, as one charge's electrons are changing their state there or before it, and a dash one that wasn't obtained.", "points": ["-2.60 | -2.83 | 2.613 | –", "-1.92 | -2.08 | 1.408 | (2.394)", "-1.24 | -1.34 | 0.591 | 1.455", "-0.57 | -0.62 | 0.130 | 0.799", "0.00 | 0.00 | 0.000 | 0.374", "0.25 | 0.27 | 0.026 | 0.224", "0.50 | 0.54 | 0.108 | 0.106", "0.75 | 0.81 | 0.247 | 0.028", "1.00 | 1.08 | 0.448 | 0.000", "1.57 | 1.70 | 1.135 | 0.163", "2.08 | 2.25 | 2.018 | 0.615", "2.60 | 2.82 | 3.155 | 1.398", "3.17 | 3.44 | (4.578) | 2.580"]}, "host_crystal": {"primitive_cell_Å": ["3.0779 0.0000 0.0000", "-1.5390 2.6655 0.0000", "0.0000 0.0000 10.0772"], "supercell_matrix": [[0, 4, 0], [2, -1, -1], [-5, -2, 0]], "nearest_image_Å": 12.3, "means_over_directions_in_r²SCAN": {"optical_permittivity": 6.64, "static_permittivity": 10.0, "mean_longitudinal_optical_phonon_meV": 121}, "masses_of_one_band_and_valley_in_HSE06": {"electron": {"density_of_states": 0.35, "harmonic_mean": 0.34}, "hole": {"density_of_states": 1.6, "harmonic_mean": 0.68}}}, "notes_on_the_results": {"notes_with_values_in_HSE06_unless_they_name_another_method": ["This Al_Si–C_i(0) lies 0.22 eV above the lowest that was found at that charge, which lies on the quasi-cubic site of Si. The level between the two charges' lowest states, which needs a change of site, is at 1.51 eV from the valence band's edge."]}, "run_times": ["HSE06 relaxation and search for lower electronic states in our DFT code, 4 runs (161 atoms): 21 to 44 s each on one H100.", "HSE06 in our DFT code: both charges' relaxations, the points of both curves, and the searches for lower electronic states (161 atoms): 187 s on one H100.", "HSE06 relaxation of the perfect supercell, and band edges in the primitive cell, in our DFT code (160 atoms): 12 s on one H200.", "HSE06 electron–phonon couplings with the band edges in our DFT code (161 atoms): 104 s on one H100.", "DD-r²SCAN in our DFT code: both charges' relaxations, the points of both curves, and the searches for lower electronic states (161 atoms): 243 s on one H100.", "DD-r²SCAN relaxation of the perfect supercell, and band edges in the primitive cell, in our DFT code (160 atoms): 15 s on one H100.", "HISS in our DFT code: both charges' relaxations, the points of both curves, and the searches for lower electronic states (161 atoms): 257 s on one H100.", "HISS relaxation of the perfect supercell, and band edges in the primitive cell, in our DFT code (160 atoms): 33 s on one H200.", "r²SCAN in our DFT code: both charges' relaxations, the points of both curves, and the searches for lower electronic states (161 atoms): 947 s on 32 vCPUs (AMD EPYC 9755).", "r²SCAN relaxation of the perfect supercell, and band edges in the primitive cell, in our DFT code (160 atoms): 17 s on 32 vCPUs (AMD EPYC)."]}